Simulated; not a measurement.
{"formula": "V3CrPd12", "space_group": "P4/mmm", "property": "altermagnetism and spin splitting", "method": {"name": "r²SCAN", "program": "dft", "known_error": "Its classing of a given order agreed with a second analysis for all 137 antiferromagnets in our tests, so it is as sure as the calculated order and structure."}, "notes": ["The remaining notes are on the crystal's structure and ground state.", "r²SCAN can give a metal moments that are too large, or that the real one lacks, and can choose the wrong order."], "structure": {"cell": {"a": 3.878, "c": 15.593}, "sites": [["V", "1a", 0, 0, 0], ["V", "2g", 0, 0, 0.2516], ["Cr", "1b", 0, 0, 0.5], ["Pd", "1c", 0.5, 0.5, 0], ["Pd", "1d", 0.5, 0.5, 0.5], ["Pd", "2h", 0.5, 0.5, 0.2484], ["Pd", "4i", 0, 0.5, 0.1244], ["Pd", "4i", 0, 0.5, 0.3721]], "relaxed_in": "r²SCAN", "starting_structure": "a calculated one from the Alexandria database"}, "values": {"is_altermagnet": false, "largest_spin_moment_within_a_sphere_μB": 3.51}, "ground_state": {"method": "r²SCAN", "program": "dft", "energy_above_hull_meV_per_atom": 0, "magnetic_order": "antiferromagnetic"}, "notes_on_the_results": {"notes": ["In the calculated order, spins are opposed in all of the Cr–V2 pairs at 3.87 Å and in all of the Cr–Cr pairs at 3.88 Å. An element's sites are numbered as they come in the structure. The real crystal's pattern can be another.", "It isn't an altermagnet, since a translation takes one spin's atoms to the other's, which makes the two spins' bands the same at every k-point. None of the orders that were searched is one."]}}